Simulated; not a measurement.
{"formula": "C12H12Eu2O16", "space_group": "P-1", "property": "band gap", "method": {"name": "HSE06, without phonons or spin–orbit coupling", "program": "dft", "known_error": "We have no test on trivalent europium, whose empty 4f level may set the gap, and in our tests on three chalcogenides of divalent europium, whose gaps start from 4f levels, HSE06 was 1 to 1.5 eV narrower than the measured gap."}, "notes": ["The least direct gap is taken within one spin.", "HSE06 with spin–orbit coupling isn't set up here for magnets.", "Spin–orbit coupling, which is left out, splits a partly filled f shell, and may change this gap markedly.", "Coordinates of k are in the reciprocal axes of the conventional cell.", "The remaining notes are on the crystal's structure and ground state.", "r²SCAN puts Eu's filled 4f levels too high, which narrows the gap of a compound of divalent Eu or closes it, and its volume can be 5% too small. It also binds trivalent Eu too weakly, by about 0.6 eV for each Eu atom beyond its usual error, in our test against measurement.", "r²SCAN+rVV10 can choose the wrong magnetic order, or give one to a crystal that really has none."], "caution": "The crystal's structure or ground state is in some doubt; see the notes after the results.", "values": {"band_gap_eV": 2.82, "gap_type": "indirect, but nearly direct", "valence_top_at": "zone-boundary point k = (0, 0, 0.5)", "conduction_bottom_at": "zone-boundary point k = (0.5, 0, 0)", "least_direct_gap_eV": 2.83, "least_direct_gap_at": "zone-boundary point k = (0, 0, 0.5)", "band_gap_with_spin_orbit_eV": null}, "structure": {"cell": {"a": 5.94, "b": 8.694, "c": 9.442, "alpha": 64, "beta": 78.25, "gamma": 86.85}, "sites": [["Eu", "2i", 0.0534, 0.251, 0.1603], ["H", "2i", 0.1404, 0.3224, 0.643], ["H", "2i", 0.164, 0.8597, 0.0468], ["H", "2i", 0.2844, 0.9408, 0.5265], ["H", "2i", 0.3462, 0.7391, 0.0108], ["H", "2i", 0.3163, 0.7872, 0.3153], ["H", "2i", 0.4112, 0.9357, 0.662], ["C", "2i", 0.2589, 0.3697, 0.3364], ["C", "2i", 0.2483, 0.9164, 0.27], ["C", "2i", 0.297, 0.4015, 0.5811], ["C", "2i", 0.3142, 0.4132, 0.8345], ["C", "2i", 0.384, 0.4364, 0.4211], ["C", "2i", 0.4118, 0.4646, 0.6603], ["O", "2i", 0.0738, 0.2822, 0.4081], ["O", "2i", 0.119, 0.959, 0.1701], ["O", "2i", 0.1575, 0.4977, 0.8769], ["O", "2i", 0.1996, 0.7893, 0.9876], ["O", "2i", 0.2739, 0.8979, 0.6425], ["O", "2i", 0.3027, 0.0202, 0.32], ["O", "2i", 0.3469, 0.4052, 0.1904], ["O", "2i", 0.3707, 0.2726, 0.9366]], "relaxed_in": "r²SCAN+rVV10", "starting_structure": "a measured one from the Crystallography Open Database"}, "ground_state": {"method": "r²SCAN+rVV10", "program": "dft", "energy_above_hull_meV_per_atom": 105, "band_gap_eV": 0.55, "magnetic_order": "ferromagnetic", "kind_of_order_is_decided_in_this_method": false}, "notes_on_the_results": {"notes": ["Both edges belong to the majority spin.", "The remaining notes are on the crystal's structure and ground state.", "Its Eu has a moment of about 6 μB, which marks it as trivalent, or nearly so. The real trivalent ion has no moment in its ground state, since its orbital moment, which is left out here, cancels its spin. r²SCAN+rVV10 also puts its one empty majority-spin 4f level at or just above the Fermi level, which closes any real gap or makes it far too narrow.", "The magnetic order is undecided, since the lowest states are too close to rank with confidence."]}, "run_times": {"this_property": ["HSE06 single point with band energies (42 atoms, 24 k-points, bands at 7 k-points, spin-polarised): 83 s on 32 vCPUs (AMD EPYC)."]}}